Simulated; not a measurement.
{"formula": "MoCo2Rh", "space_group": "Cmcm", "property": "orbital make-up of the electronic states", "method": {"name": "r²SCAN, with Löwdin's projections of the states", "program": "our DFT code", "known_error": "In our tests on 61 crystals, our DFT code and VASP agreed within 0.05 eV on a centre and 1 point on a share nine times in ten, but another choice of orbitals often changes a share by 10 to 60% of itself, and typically moves a centre by 0.1 eV, or by 0.3 for an early metal's d and 0.7 for a metal's p."}, "notes": ["Our DFT code projects the states on free atoms' orbitals, made orthogonal by Löwdin's method, and our own script averages over energy, so counts and shares are approximate.", "A shell's centre is the mean energy of the middle 80% of its filled states, over all its element's atoms, and its marks are the means around their 10% and 90% points. Its count includes its share of the bonds, so a formally empty shell has one too.", "Energies are from the Fermi level, and states are counted down to −12 eV, or −17 for Mo 4d. A shell may have gaps between its marks, so its centre is a mean and needn't be a level. Weight in a distant band can pull a mark far out, and the centre too.", "Densities of states are of both spins, and are converged to about 5%, except beside narrow peaks and in dips. Those at the Fermi level are averaged over about 0.1 eV, so beside a steep edge they take in its tail.", "The rest of the states lies in shells that aren't named, such as most elements' outer s, or in no orbital, as between the atoms. Most metals' empty p shells aren't projected on, so their neighbours' counts and shares take in part of that weight.", "The remaining notes are on the crystal's structure and ground state.", "r²SCAN puts the magnetic metals Cr, Fe and Co too low in energy beside many of their compounds, so one that has been made can seem unstable, most of all where that element is among its competing phases.", "r²SCAN can give a metal moments that are too large, or that the real one lacks, and can choose the wrong order."], "values": {"filled_shells": {"Mo 4d": {"electrons_per_atom": 5.3, "centre_eV": -3.22, "lower_mark_eV": -5.5, "upper_mark_eV": -0.9}, "Co 3d": {"electrons_per_atom": 7.7, "centre_eV": -2.36, "lower_mark_eV": -4.6, "upper_mark_eV": -0.7}, "Rh 4d": {"electrons_per_atom": 8.2, "centre_eV": -3.36, "lower_mark_eV": -5.3, "upper_mark_eV": -1.0}}, "states_at_the_fermi_level_per_eV_per_atom": 0.54, "mean_states_per_eV_per_atom_in_ranges_from_the_fermi_level": {"−1.5 to 0 eV": 1.3, "−0.3 to 0 eV": 0.65, "0 to 0.3 eV": 0.41, "0 to 1.5 eV": 1.0}, "shares_at_the_fermi_level_percent": {"Co 3d": 47, "Mo 4d": 20, "Rh 4d": 18, "the rest": 15}, "states_at_the_fermi_level_per_eV_per_atom_of_its_element": {"Mo 4d": 0.44, "Co 3d": 0.5, "Rh 4d": 0.38}}, "structure": {"cell": {"a": 5.316, "b": 8.939, "c": 4.206}, "sites": [["Mo", "4c", 0, 0.1626, 0.25], ["Co", "8g", 0.2438, 0.9213, 0.25], ["Rh", "4c", 0, 0.6619, 0.25]], "relaxed_in": "r²SCAN", "starting_structure": "a calculated one from the Open Quantum Materials Database"}, "ground_state": {"method": "r²SCAN", "program": "our DFT code", "energy_above_hull_meV_per_atom": 70, "magnetic_order": "antiferromagnetic"}, "notes_on_the_results": {"notes": ["Within 1.5 eV of the Fermi level the density of states, per eV and atom and averaged over about 0.1 eV, is highest (1.86) at −1.00 eV. Within 1.5 eV of the Fermi level it is lowest (0.38) at +0.20 eV."]}, "run_times": {"this_property": ["Our DFT code, r²SCAN single point with density of states (16 atoms, 252 k-points, 1,664-point k-mesh for the density of states, spin-polarised): 88 s on 16 vCPUs (AMD EPYC)."]}}